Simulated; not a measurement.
{"formula": "Pd2AgAu3", "space_group": "Fddd", "property": "plasma frequency and Fermi velocity", "method": {"name": "r²SCAN", "program": "The DFT code and BoltzTraP2 26.3.1", "known_error": "In our tests on 28 metals, its plasma frequencies missed the measured ones by 13% in the median and were mostly too high, most of all in the magnets Fe and FeSn, at 1.7 and 2.6 times the measured."}, "notes": ["BoltzTraP2 interpolated the bands from 1263 irreducible k-points. The sums over the Fermi surface are at 300 K, without spin–orbit coupling. The plasma frequency is Drude's, unscreened. All electrons are taken to have one mean free path λ, which isn't calculated. Correlations that make electrons heavier are left out."], "values": {"plasma_frequency_eV": 6.07, "rms_fermi_velocity_1e5_m_per_s": 8.9, "resistivity_times_mean_free_path_1e-16_ohm_m2": 12.3, "lowest_plasma_frequency_eV": 5.92, "highest_plasma_frequency_eV": 6.2, "resistivity_times_mean_free_path_along_best_axis_1e-16_ohm_m2": 11.8, "resistivity_times_mean_free_path_along_worst_axis_1e-16_ohm_m2": 12.7}, "structure": {"origin_choice": 2, "cell": {"a": 5.705, "b": 8.117, "c": 17.122}, "sites": [["Pd", "16g", 0.125, 0.125, 0.4596], ["Ag", "8a", 0.125, 0.125, 0.125], ["Au", "8b", 0.125, 0.125, 0.625], ["Au", "16g", 0.125, 0.125, 0.2925]], "relaxed_in": "r²SCAN", "starting_structure": "a calculated one from the Alexandria database"}, "ground_state": {"method": "r²SCAN", "program": "dft", "energy_above_hull_meV_per_atom": 0, "magnetic_order": "none"}, "notes_on_the_results": {"notes": ["The plasma frequency is 6.20 eV along b, 6.09 along c and 5.92 along a, with a root mean square of 6.07. On their own k-mesh, these sums have 0.29 states per eV and atom at the Fermi level.", "The resistivity times λ is 11.8 × 10⁻¹⁶ Ω m² along b, 12.3 along c and 12.7 along a, with a harmonic mean of 12.3."]}, "run_times": {"this_property": ["r²SCAN single point with band energies, 8 runs (12 atoms, 256 k-points): from 12 s (bands at 77 k-points) to 46 s (bands at 631 k-points) on 16 vCPUs (AMD EPYC), summing to 3.8 min.", "BoltzTraP2, band interpolation and Boltzmann transport, 4 runs (12 atoms, 6 bands): from 12 s (485 irreducible k-points) to 25 s (1,263 irreducible k-points) on 4 vCPUs (AMD EPYC), summing to 68 s.", "Together these used 65 vCPU-minutes."]}}